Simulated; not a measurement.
{"film": "amorphous In–Ga–Zn oxide (In:Ga:Zn = 1:3:2)", "defect": "one added H", "method": "Plane-wave PAW DFT in VASP 6.6.1, with the potentials In_d, Ga_d_GW, Zn, O and H, at 450 eV, in a periodic amorphous cell of about 72 metal atoms, made self-consistent at the one k-point (¼, ¼, ¼). Each run begins with a rough one in PBEsol, which in a charged cell gives a BRMIX warning, as it starts from neutral atoms. Every run is a single point at a structure that r²SCAN relaxed in our DFT code, in a cell that a learned potential had quenched. A defect's structure is a minimum from a search about one site. It needn't be the lowest there, nor its charge the stable one. The cell has one defect for about 100 O, and a uniform background cancels any charge. Its O are matched to the perfect film's by the least movement, which also names any vacant site, and a distance from the defect is from the nearest of that site and its H. r²SCAN and LAK are meta-GGAs, and HSE06 is a screened hybrid. A shift is a core electron's binding energy, as XPS sees it, less its element's mean in the perfect cell. An initial-state shift has no hole, and is that of the depth of r²SCAN's 1s level, for the metals too. A shift with the hole comes from the cost in total energy of taking an electron from one atom's O 1s, In 3d, Ga 2p or Zn 2p shell and out of the cell, while the valence electrons relax, without spin, and the atoms and the other core electrons are held. That cost less the 1s level's depth is set against its mean over eight O, or two atoms of that metal, drawn at random from the perfect cell, and the difference is added to the initial-state shift. A defect's cell is aligned with the perfect one on the levels of the half of the atoms that lie furthest from the defect. The atoms described are any hydroxyl's O, the nearest metal to any H on metal and, where electrons are trapped, the nearby metal or pair of metals whose spheres gain most s electrons in r²SCAN. Beside an H, those must also match the metals that hold the electrons in our DFT code. If that leaves no O or no metal, the most changed one is added, which is that within 4 Å whose 1s level the defect moves most, up or down. In, Ga and Zn count as bonded to O within 2.65, 2.35 and 2.5 Å, and to H within 2.45, 2.2 and 2.25, and H to O within 1.3.", "film's_making": "The film is modelled by 8 cubic, periodic and stoichiometric cells of 168 atoms, with no surface and no hydrogen of their own. A learned potential cooled each from a melt, at 10 K/ps from 1,900 to 700 K, at no pressure. r²SCAN relaxed the cells to zero pressure, though a cube keeps a shear stress of about 1 GPa, and aged them: it put a vacancy (neutral, and +2) or a proton at each O, or a hydride beside each metal atom, relaxed, undid that and relaxed again, and kept any form that was over 0.04 eV lower with no O–O or metal–metal bond. A wider search can still find lower ones. A sputtered or ALD film isn't made so, and its structure may differ.", "known_errors": "An initial-state shift can have the wrong sign beside a defect: in our first 450 or so defects, r²SCAN's hole added 0.4 to 1.0 eV at a hydroxyl, and took 0.3 to 1.0 eV from a metal with trapped electrons, 0.2 ± 0.1 from a hydride's metal and 0.1 ± 0.2 from an O beside a vacancy. Beside a charged defect that was alone, with no free carriers, the shifts would be roughly 0.2 eV higher for each positive charge and lower for each negative one, which can be 100% of them, and that isn't added. The few drawn atoms leave the zero of the shifts with a hole unsure by about 0.04 eV, or 8% of a shift of 0.5 eV. In five defects' cells, a cutoff of 600 eV or four k-points moved r²SCAN's shifts by at most 0.01 eV, or 2% of their mean size. Between gases, such shifts were within about 5% of those of PySCF with all electrons, though each metal had only two or three gases. No larger cell was tried, and no second code has repeated a film.", "lab_check": "Against hydroxyls' measured O 1s shifts in eight crystalline hydroxides and oxyhydroxides, r²SCAN's were 14% (0.16 eV) off on average, mostly too small, which passes our bar of 25%. LAK's and HSE06's were 12% off. In amorphous InGaZnO₄, ZnGa₂O₄ and ZnAl₂O₄, seven separations of O 1s from a metal's line, less the same in that metal's own oxide, were 92% (0.23 eV) off in r²SCAN, which misses that bar, though the sources themselves scatter by 0.1 to 0.3 eV. The shifts of metal–metal bonds in GaSe and InSe had the right sign and were 33% too small, but are too few for a test. No shift at a vacancy or a hydride was checked.", "series": "XPS shifts: added H atoms in amorphous In–Ga–Zn oxide (In:Ga:Zn = 1:3:2)", "cell": {"name": "cell 5, site 165", "atoms_with_no_defect": "In12 Ga36 Zn24 O96", "side_Å": 12.89, "film's_density_g/cm³": 5.48}, "charge": "+1", "hydrogen_is": "a hydroxyl", "atoms_within_4_Å_of_the_defect_or_described_below,_by_their_numbers_in_this_cell,_xyz_in_Å": "H 168: 0.00 0.00 0.00; O 114: 0.87 0.11 -0.44; O 153: -1.79 -0.18 0.88; Ga 42: 1.94 1.52 0.31; In 9: 0.30 0.31 -2.53; O 161: 0.19 2.53 0.85; Zn 63: -1.39 1.54 1.70; O 99: -0.94 1.80 -1.81; O 165: 0.34 -2.09 1.92; Ga 44: -1.48 -1.72 1.82; O 77: 0.17 -2.85 -1.02; Ga 36: 1.22 -2.98 0.51; Ga 24: -0.94 3.09 -0.54; O 73: 3.48 0.50 -0.04; O 130: 2.74 -2.38 -0.42; O 147: -1.44 -0.46 -3.36; O 72: 2.15 2.87 -0.95; O 90: -2.41 2.77 0.53; O 86: 1.93 -1.00 -3.02; O 126: 2.32 2.03 2.11; Zn 60: -3.69 0.22 0.64; O 142: -2.34 -2.99 0.68; O 111: -1.51 1.18 3.51", "about_this_form": ["A wider search in r²SCAN has since found a lower form at this site and charge."], "atoms": [{"line": "O 1s of atom 114", "is": "a hydroxyl's O", "neighbours_(and_how_many_O_each_metal_has)": "Ga at 1.92 Å (5 O), In at 2.18 Å (5 O); H at 0.980 Å", "from_the_defect_Å": 0.98, "in_the_perfect_film": "Ga at 1.86 Å (5 O), In at 2.03 Å (5 O), In at 2.20 Å (6 O)", "moved_from_there_Å": 0.59, "initial-state_shift_in_r²SCAN_eV": 0.56, "of_which_the_change_from_the_perfect_film_eV": 1.45, "shift_with_the_hole_eV": {"r²SCAN": 1.25, "LAK": 1.38, "HSE06": 1.28}}, {"line": "Ga 2p of atom 42", "is": "the most changed metal within 4 Å", "neighbours": "O at 1.86, 1.87, 1.91, 1.92 and 2.10 Å; nearest metal Ga at 2.80 Å", "from_the_defect_Å": 2.49, "in_the_perfect_film": "O at 1.86, 1.87, 1.88, 1.94 and 2.09 Å; nearest metal Ga at 2.81 Å", "moved_from_there_Å": 0.1, "initial-state_shift_in_r²SCAN_eV": -0.06, "of_which_the_change_from_the_perfect_film_eV": 0.46, "shift_with_the_hole_eV": {"r²SCAN": -0.02, "LAK": 0.01, "HSE06": -0.02}}], "other_atoms_within_4_Å": {"columns": "the atom (and its neighbours), its distance from the defect in Å, its initial-state shift in r²SCAN, and the change in that from the perfect film, in eV", "rows": ["O 153 (GaZn2) 2.00 -0.41 0.30", "In 9 (5 O) 2.56 0.03 0.42", "O 161 (Ga3Zn) 2.67 0.53 -0.02", "Zn 63 (4 O) 2.68 -0.32 0.15", "O 99 (In2Ga) 2.72 -0.43 0.12", "O 165 (Ga2Zn) 2.86 0.28 0.07", "Ga 44 (4 O) 2.91 -0.18 0.12", "O 77 (Ga2Zn) 3.03 0.07 0.00", "Ga 36 (4 O) 3.26 -0.15 0.10", "Ga 24 (4 O) 3.27 -0.20 0.05", "O 73 (InGa2) 3.51 -0.10 0.64", "O 130 (InGa2) 3.65 0.09 0.13", "O 147 (In2Ga) 3.69 -0.20 -0.05", "O 72 (GaZn2) 3.71 -0.34 0.24", "O 90 (InGaZn) 3.71 -0.60 0.10", "O 86 (In2GaZn) 3.73 0.63 0.35", "O 126 (Ga3) 3.73 0.12 0.18", "Zn 60 (4 O) 3.76 -0.13 0.10", "O 142 (Ga3) 3.85 0.32 -0.01", "O 111 (InZn2) 4.00 -0.92 0.04"]}, "initial-state_shifts_in_r²SCAN_of_the_cell's_95_O_other_than_a_hydroxyl's": {"mean_change_from_the_perfect_film_of_the_14_within_4_Å_eV": 0.15, "greatest_eV": {"here": 1.04, "at_the_same_sites_in_the_perfect_film": 1.03}, "number_over_+0.8_eV": {"here": 2, "at_the_same_sites_in_the_perfect_film": 2}}, "rough_addition_to_the_shifts_beside_the_defect_if_it_were_alone,_with_no_background_or_free_carriers,_as_a_point_charge_in_the_film's_calculated_static_permittivity_eV": 0.23, "mean_seconds_for_one_hole_on_16_vCPUs,_with_the_last_two_starting_from_r²SCAN's_orbitals": {"the start in PBEsol": 271, "r²SCAN": 444, "LAK": 427, "HSE06": 2794}, "run_times": ["r²SCAN ground state, with core levels and field gradients, in VASP, 2 runs (168 to 169 atoms): 504 to 698 s each on 16 vCPUs (AMD EPYC, Intel Xeon).", "single points with a core hole in r²SCAN, then LAK, then HSE06, in VASP, 2 runs (169 atoms): 3,750 to 4,124 s each on 16 vCPUs (AMD EPYC).", "LAK ground state, with core levels and field gradients, in VASP (169 atoms): 878 s on 16 vCPUs (Intel Xeon).", "HSE06 ground state, with core levels and field gradients, in VASP (169 atoms): 4,817 s on 16 vCPUs (AMD EPYC)."]}